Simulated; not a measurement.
{"formula": "Ba2Zn3Sn5", "space_group": "Ibam", "property": "Mössbauer parameters", "of": {"nucleus": "119Sn"}, "method": {"name": "r²SCAN", "program": "dft", "known_error": "In our tests its isomer shifts missed 27 measured ones by 0.12 mm/s on average, and its splittings were typically a quarter off, and too large for tin(II)."}, "notes": ["The parameters are for atoms at rest. Velocities are for the γ ray of 23.87 keV. The splitting has the sign of eQVzz, for the excited level's tabulated quadrupole moment Q of −132 mb (Stone, IAEA, INDC(NDS)-0833, 2021). A site's number counts its element's sites in the structure's order.", "The isomer shift is against CaSnO₃ or SnO₂, from the density at the nucleus by a straight line that is fitted to the measured shifts of 27 sites. How well it ranks similar crystals hasn't been tested.", "Spin–orbit coupling is left out, which can move the gradients at and beside Sn. In our tests it moved some heavy elements' by next to nothing, and Bi's in Bi₂Se₃ by over half.", "Where the asymmetry is near 1, the signs and Vzz's axis say little.", "The remaining notes are on the crystal's structure and ground state.", "r²SCAN puts grey tin, the reference for Sn, about 0.1 eV per atom too far below white tin, the metal (against the real difference in Mehl et al., arXiv:2010.07168). So a metal's formation energy can be about 0.1 eV too high for each Sn atom, as our fit to measured intermetallics also finds, with a wide scatter. That changes its energy above the hull only where elemental Sn is a competing phase."], "structure": {"cell": {"a": 11.103, "b": 14.032, "c": 6.983}, "sites": [["Ba", "8j", 0.2411, 0.1254, 0], ["Zn", "4a", 0, 0, 0.25], ["Zn", "8j", 0.1287, 0.3778, 0], ["Sn", "4b", 0.5, 0, 0.25], ["Sn", "8g", 0, 0.2594, 0.25], ["Sn", "8j", 0.1302, 0.8851, 0]], "relaxed_in": "r²SCAN", "starting_structure": "a calculated one from the Alexandria database"}, "values": {"sites": {"Sn1": {"isomer_shift_mm_per_s": 2.33, "quadrupole_splitting_mm_per_s": 1.45, "Vzz_1e21_V_per_m2": -17.5, "asymmetry": 0.01, "Vzz_axis": "along a"}, "Sn2": {"isomer_shift_mm_per_s": 2.43, "quadrupole_splitting_mm_per_s": 1.49, "Vzz_1e21_V_per_m2": -18.0, "asymmetry": 0.08, "Vzz_axis": "at 48° to its shortest bond (to Zn)"}, "Sn3": {"isomer_shift_mm_per_s": 1.97, "quadrupole_splitting_mm_per_s": 0.95, "Vzz_1e21_V_per_m2": -10.0, "asymmetry": 0.94, "Vzz_axis": "at 22° to its shortest bond (to Zn)"}}, "mean_isomer_shift_mm_per_s": 2.22}, "ground_state": {"method": "r²SCAN", "program": "dft", "energy_above_hull_meV_per_atom": 28, "magnetic_order": "none"}, "notes_on_the_results": {"notes": ["By Löwdin's projections, Sn1's valence shell holds 1.63 s and 3.10 p electrons, of which the p orbital along the axis of Vzz holds 1.21 electrons, and the two across it 0.94 each on average; Sn2's valence shell holds 1.58 s and 2.82 p electrons, of which the p orbital along the axis of Vzz holds 1.14 electrons, and the two across it 0.84 each on average; Sn3's valence shell holds 1.50 s and 3.21 p electrons, of which the p orbital along the axis of Vzz holds 1.24 electrons, and the two across it 0.99 each on average. These counts move charge from anions to cations, so they compare only between sites with like neighbours, and to about 0.03 electron. In our tests such counts followed large changes of a gradient, but not always those of about 10%. In a few test crystals an s electron was worth about +3.6 mm/s of shift, and a p electron −0.4."]}, "run_times": {"this_property": ["r²SCAN single point with electric field gradients, 2 runs (20 atoms): 19 s (360 k-points) and 26 s (192 k-points) on 16 vCPUs.", "r²SCAN single point (20 atoms, 192 k-points): 45 s on 16 vCPUs (Intel Xeon).", "Together these used 24 vCPU-minutes."]}}